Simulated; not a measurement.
{"formula": "Ac2MgHfS6", "space_group": "P2_1/c", "property": "relaxed structure and formation energy", "method": {"name": "r²SCAN", "program": "dft", "known_error": "On compounds other than oxides and halides in our tests, it missed measured formation enthalpies by 0.06 eV per atom and volumes by 1.6% on average."}, "notes": ["A learned potential took the relaxation's first steps, and DFT finished it. No distortion of lower symmetry was looked for, except any that an order of spins or orbitals brings, so the crystal may be unstable against one.", "The values with spin–orbit coupling rest on a further run, with no atom moved. All the others leave it out.", "The hull is built from a list of measured and predicted phases of these elements, in the same method. Most of those were relaxed by a learned potential and then loosely by DFT, which in a few left the potential's cell as it was.", "In our tests the cohesive energies of 22 transition metals missed by 0.4 eV per atom on average, and a compound carries its elements' errors in proportion.", "A label such as S1 counts that element's sites, in the structure's order.", "Our list of phases has no other structure of this formula, so none was compared.", "Actinium has no stable isotope, so this crystal is radioactive.", "The gap in r²SCAN is typically 20 to 30% too narrow, by our tests."], "structure": {"cell": {"a": 6.728, "b": 7.266, "c": 11.789, "beta": 124.45}, "sites": [["Mg", "2a", 0, 0, 0], ["Ac", "4e", 0.2228, 0.0859, 0.7489], ["Hf", "2d", 0.5, 0, 0.5], ["S", "4e", 0.1429, 0.1895, 0.4509], ["S", "4e", 0.2653, 0.6982, 0.4505], ["S", "4e", 0.3483, 0.0201, 0.2503]], "relaxed_in": "r²SCAN", "before_relaxation": {"source": "a calculated one from the Alexandria database", "space_group": "P2_1/c", "cell": {"a": 6.727, "b": 7.292, "c": 11.792, "beta": 124.43}, "sites": [["Mg", "2a", 0, 0, 0], ["Ac", "4e", 0.2212, 0.0882, 0.7488], ["Hf", "2d", 0.5, 0, 0.5], ["S", "4e", 0.141, 0.1884, 0.45], ["S", "4e", 0.2654, 0.6975, 0.4493], ["S", "4e", 0.3507, 0.0209, 0.2504]]}}, "values": {"formation_energy_eV_per_atom": -2.197, "energy_above_hull_meV_per_atom": 0, "cohesive_energy_eV_per_atom": 5.48, "band_gap_eV": 2.49, "gap_is_direct": false, "least_direct_gap_eV": 2.59, "density_g_per_cm3": 5.93, "volume_Å3_per_atom": 23.76, "magnetic_order": "none", "formation_energy_with_spin_orbit_eV_per_atom": -2.193, "band_gap_with_spin_orbit_eV": 2.43, "least_direct_gap_with_spin_orbit_eV": 2.5, "dimensions_of_bonding": 3, "is_polar": false, "nearest_neighbours_Å": {"Hf–S": 2.52, "Mg–S": 2.53, "Ac–S": 2.98}, "neighbours": {"Mg": "6 S (2 at 2.53, 2 at 2.60 and 2 at 2.64 Å) [MgS₆ octahedron]", "Ac": "8 S at 2.98 to 3.36 Å [1 more S at 3.92 Å]", "Hf": "6 S (2 at 2.52, 2 at 2.54 and 2 at 2.57 Å) [HfS₆ octahedron]", "S1": "1 Hf at 2.54 Å, 1 Mg at 2.64 Å and 3 Ac (1 at 3.01, 1 at 3.17 and 1 at 3.32 Å)", "S2": "1 Hf at 2.57 Å, 1 Mg at 2.60 Å and 3 Ac (1 at 3.04, 1 at 3.17 and 1 at 3.36 Å)", "S3": "1 Hf at 2.52 Å, 1 Mg at 2.53 Å and 2 Ac at 2.98 Å"}, "shortest_distances_of_other_pairs_Å": {"Mg–Ac": 3.86, "Ac–Hf": 3.88}, "lowest_mixture_of_other_formulas": [{"formula": "Ac2HfS5", "space_group": "Pnma", "share_of_atoms": 0.8, "formation_energy_eV_per_atom": -2.291, "structure_is_by_analogy": true}, {"formula": "MgS", "space_group": "Fm-3m", "share_of_atoms": 0.2, "formation_energy_eV_per_atom": -1.677, "structure_is_from": "the Materials Project"}], "energy_above_that_mixture_meV_per_atom": -29}, "notes_on_the_results": {"notes": ["Through its 6 S, Mg shares faces with 2 Ac, edges with 4 Ac, and corners with 2 Ac and 6 Hf. Through its 8 S, Ac shares faces with 1 Mg and 1 Hf, edges with 2 Mg, 4 Ac and 2 Hf, and corners with 1 Mg, 6 Ac and 1 Hf. Through its 6 S, Hf shares faces with 2 Ac, edges with 4 Ac, and corners with 6 Mg and 2 Ac.", "The formation energy is relative to hcp Mg, fcc Ac, hcp Hf and orthorhombic S₈.", "The relaxed crystal is itself among the listed phases, one from Alexandria.", "No moments survive from a start with parallel spins.", "The band gap is indirect, from Γ to the zone-boundary point k = (0.5, 0, 0). The least direct gap lies at Γ. Here k is in the reciprocal axes of the conventional cell."]}, "run_times": {"relaxation_and_ground_state": ["The learned potential PET-MAD, first guess at the structure, which DFT may not use (20 atoms): 13 s on 4 vCPUs (Intel Xeon).", "r²SCAN single point, 2 runs (20 atoms): 16 s (18 k-points) and 76 s (24 k-points, spin-polarised) on 4 vCPUs (Intel Xeon).", "r²SCAN single point (20 atoms, 90 k-points): 24 s on 16 vCPUs (Intel Xeon).", "r²SCAN relaxation (20 atoms, 24 k-points, 6 steps): 64 s on 16 vCPUs (Intel Xeon).", "r²SCAN single point with band energies, 2 runs (20 atoms, 24 k-points): 9 s (bands at 20 k-points) and 33 s (bands at 70 k-points) on 16 vCPUs.", "r²SCAN single point with band energies (20 atoms, 24 k-points, bands at 10 k-points): 31 s on 4 vCPUs (Intel Xeon).", "r²SCAN+SOC single point with band energies (20 atoms, 18 k-points, bands at 12 k-points): 2.4 min on 16 vCPUs (Intel Xeon).", "Together these used 82 vCPU-minutes."]}}